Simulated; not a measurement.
{"what": "The passage of one Sn atom through monolayer 1T-HfS₂ with one S vacancy in the upper face.", "series": ["Metals through monolayer 1T-HfS₂ with one S vacancy in the upper face (the metal changes)", "Sn through openings in monolayer 1T-HfS₂ (the opening changes)", "Sn through sheets with one chalcogen vacancy in the upper face (the sheet changes)"], "method": "Plane-wave PAW DFT in our DFT code, with a smooth cutoff about 330 eV, Gaussian smearing of 0.01 eV, a dipole correction and a search for lower electronic states at each minimum and top. Structures, and every value that names no other method, are from r²SCAN+rVV10 on Γ alone, at its own lattice constant. The values of HSE06+rVV10, rev-vdW-DF2, RPBE are single points at those structures, and not their own minima or saddles. HSE06's rVV10 has our DFT code's own fitted damping. RPBE has no dispersion. Each value under energies includes the change that r²SCAN+rVV10 gave on a Γ-centred 3×3 k-mesh. The periodic cell is neutral, with one guest, and the sheet free-standing, with no substrate, metal film or field. Energies are static, with no zero-point or thermal terms, and with collinear spin and no spin–orbit coupling.", "search": "The learned potential PET-MAD-S 1.6 proposed the structures: it dropped the atom on up to ten spots of each face (or of one, where they're alike) and put it at 16 random places in the sheet, all within 2.7 Å of the defect's middle, and relaxed 10 ways through, of which 3 had their minima relaxed in DFT. The minima and tops given here were then relaxed in r²SCAN+rVV10, with every atom free and the cell fixed, the tops by a climbing elastic band. The atom was also dropped into the widest channel in r²SCAN+rVV10 itself. The path is the lowest over all those hops, which may be joined through copies by symmetry. Hops that looked far lower than the highest weren't climbed. No path was tried on which the atom stays behind in place of one of the sheet's, so a lower route may exist. The landings and the path were chosen on the coarser k-mesh. In choosing the deepest minimum, one more within 0.15 eV of the lowest was also compared on the finer one.", "lab_check": "The barriers are unchecked, as we found no measured one for a metal's passage through a known opening. Against related measurements, mostly on supported sheets or bulk crystals, r²SCAN+rVV10 missed two of our marks. Taking a top under the free atom's energy plus 0.3 eV as passable, it gave 4 of 5 reported outcomes (3 of them inferred with DFT's help), but not the only one that was blocked, Au at bilayer silica. For K on graphene it gave a binding 46% (0.46 eV) stronger, and a height just over 7% lower, than those on graphite, against marks of 25% and 7%. It met our marks on 6 bond lengths in graphene's holes (1.2% off on average; 4 are EXAFS fits of N-doped carbon powders) and on adatoms' sites and magnetism (5 of 6 right, but not Co's site).", "known_errors": "The search can miss a lower path or minimum. A second one, with other random starts and twice the effort, moved 5 of 58 random cases' barriers by over 0.1 eV: one down by 0.4 eV (53%), and four up by 8 to 14%. Another learned potential led DFT to a barrier over 0.1 eV lower in 2 of 27 (by 4 to 5%), and to such a deeper minimum in 1 of 28 (by 7% of its binding). Cells about twice as large moved 10 barriers by 0.05 eV on average (1.5% of their mean, but 45% of the smallest), and their binding energies by up to 7%, though the cases that depend most on the k-mesh weren't among them. In 4 cases VASP, on the same structures, differed by up to 0.02 eV in the barrier (at most 8%) and up to 0.13 eV in the binding energy (29% of that one).", "definitions": "A minimum counts if the guest has pulled none of the sheet's atoms from its place and lies within 3.5 Å of the defect's axis, or else only where no other was found. A landing is the lowest such one that an atom dropped from that side relaxed into, which can lie within the sheet, or at which the proposed paths stopped at over 1.9 Å from the middle on that side, if the way from there has the same top. A barrier is the path's top over that landing, so it leaves out the energy to get away again afterwards. The binding energy is the free atom's and the empty sheet's, less that of the deepest minimum that counts, which needn't lie on the path. A height is over the sheet's middle plane, as that lies about the atom. The solid metal is β-Sn.", "empty_sheet": {"cell": "Hf16S31", "unstrained_lattice_constant_A": 3.633, "faces_are_alike": false, "widest_straight_channel_radius_to_the_nuclei_A": 2.03, "cell_moment_muB": {"r²SCAN+rVV10": 0.0, "HSE06+rVV10": 0.0, "rev-vdW-DF2": 0.0, "RPBE": 0.0}, "highest_filled_and_lowest_empty_level_from_the_upper_vacuum_eV": {"r²SCAN+rVV10": [-5.13, -4.97], "HSE06+rVV10": [-5.17, -4.81]}, "about": "This is the lowest form that was found from starts near the plain cut. One whose atoms have hopped to other sites could be lower.", "largest_move_as_the_opening_relaxed_A": 0.41}, "free_atom_moment_muB": {"r²SCAN+rVV10": 2.0, "HSE06+rVV10": 2.0, "rev-vdW-DF2": 2.0, "RPBE": 2.0}, "outcome": "In r²SCAN+rVV10 the cell's moment is 2 μB at the upper landing and 0 at the top, so the barrier assumes that the spin changes freely on the way.", "energies": {"barrier_from_above_eV": {"r²SCAN+rVV10": 3.95, "HSE06+rVV10": 3.85, "rev-vdW-DF2": 3.83, "RPBE": 3.89}, "barrier_from_below_eV": {"r²SCAN+rVV10": 2.59, "HSE06+rVV10": 2.39, "rev-vdW-DF2": 2.68, "RPBE": 2.74}, "binding_energy_eV": {"r²SCAN+rVV10": 2.97, "HSE06+rVV10": 3.1, "rev-vdW-DF2": 3.01, "RPBE": 2.36}, "top_over_the_free_atom_eV": {"r²SCAN+rVV10": 0.97, "HSE06+rVV10": 0.75, "rev-vdW-DF2": 0.82, "RPBE": 1.53}, "deepest_minimum_over_the_solid_metal_eV": {"r²SCAN+rVV10": 0.42}, "top_over_the_solid_metal_eV": {"r²SCAN+rVV10": 4.36}, "deepest_minimum_over_an_adatom_on_the_perfect_sheet_eV": {"r²SCAN+rVV10": -1.03, "HSE06+rVV10": -1.22, "rev-vdW-DF2": -0.76, "RPBE": -0.76}, "top_over_an_adatom_on_the_perfect_sheet_eV": {"r²SCAN+rVV10": 2.92, "HSE06+rVV10": 2.63, "rev-vdW-DF2": 3.07, "RPBE": 3.13}}, "agreement": {"barrier_from_above": "The 4 functionals span 0.12 eV (3% of r²SCAN+rVV10's value), and agree on the sign.", "binding_energy": "The 4 functionals span 0.74 eV (25% of r²SCAN+rVV10's value), and agree on the sign.", "top_over_the_free_atom": "The 4 functionals span 0.78 eV (80% of r²SCAN+rVV10's value), and agree on the sign."}, "rates": {"about": "log₁₀ of the passages a second of an atom at the upper landing, by Arrhenius's law with an assumed, and not calculated, attempt frequency of 10¹³ per second. It leaves out getting away on the far side, and the atom's leaving by easier ways.", "at_100_C": {"r²SCAN+rVV10": -40.3, "HSE06+rVV10": -39.0, "rev-vdW-DF2": -38.7, "RPBE": -39.5, "spread_in_decades": 1.6}, "at_400_C": {"r²SCAN+rVV10": -16.6, "HSE06+rVV10": -15.8, "rev-vdW-DF2": -15.7, "RPBE": -16.1, "spread_in_decades": 0.9}}, "landing_from_above": {"height_A": 2.52, "nearest_neighbours_A": {"S": [2.69, 2.69], "Hf": [3.3, 3.3]}, "guest_hirshfeld_moment_muB": 0.01, "guest_bader_charge_e": 0.39, "largest_move_of_a_sheet_atom_A": 0.27, "cell_moment_muB": {"r²SCAN+rVV10": 2.0, "HSE06+rVV10": 2.0, "rev-vdW-DF2": 2.0, "RPBE": 2.0}, "about_the_moments": "On the finer k-mesh r²SCAN+rVV10 gives the cell 0.0 μB, so these moments, and the splitting of any levels, come partly from the coarser one.", "highest_filled_and_lowest_empty_level_from_the_upper_vacuum_eV": {"r²SCAN+rVV10": [-4.96, -4.86], "HSE06+rVV10": [-4.99, -4.7]}}, "landing_from_below": {"height_A": -3.1, "nearest_neighbours_A": {"S": [2.6, 2.61], "Hf": [3.04]}, "guest_hirshfeld_moment_muB": 0.0, "guest_bader_charge_e": 0.74, "largest_move_of_a_sheet_atom_A": 0.12, "cell_moment_muB": {"r²SCAN+rVV10": 0.0, "HSE06+rVV10": 0.0, "rev-vdW-DF2": 0.0, "RPBE": 0.0}, "about_the_moments": "On the finer k-mesh r²SCAN+rVV10 gives the cell 0.22 μB, so these moments, and the splitting of any levels, come partly from the coarser one.", "highest_filled_and_lowest_empty_level_from_the_upper_vacuum_eV": {"r²SCAN+rVV10": [-5.15, -5.04], "HSE06+rVV10": [-5.18, -4.89]}}, "top_of_the_path": {"height_A": -1.29, "nearest_neighbours_A": {"S": [2.53, 2.53], "Hf": [2.72, 2.98, 2.98]}, "guest_hirshfeld_moment_muB": 0.0, "guest_bader_charge_e": -0.11, "sheet_bonds_opened": ["Hf–S from 2.51 to 4.07 Å", "Hf–S from 2.51 to 4.07 Å"], "largest_move_of_a_sheet_atom_A": 1.02, "cell_moment_muB": {"r²SCAN+rVV10": 0.0, "HSE06+rVV10": 0.0, "rev-vdW-DF2": 0.0, "RPBE": 0.0}, "highest_filled_and_lowest_empty_level_from_the_upper_vacuum_eV": {"r²SCAN+rVV10": [-5.21, -4.92], "HSE06+rVV10": [-5.27, -4.76]}, "energy_of_bending_the_sheet_alone_eV": 4.23}, "path": {"about": "From above to below, in r²SCAN+rVV10, without the finer mesh. Energies count from the landing from above, and the images' include the smearing's entropy.", "steps": [{"minimum_eV": 0.0, "height_A": 2.52, "nearest_neighbours_A": {"S": [2.69, 2.69], "Hf": [3.3, 3.3]}}, {"hop": "climbed", "top_eV": 3.79, "images_height_A": [2.52, 2.3, 1.36, 0.99, 0.4, -0.31, -1.29, -2.7, -3.03], "images_eV": [0.0, 0.45, 1.56, 2.14, 2.11, 2.99, 3.79, 2.31, 1.33], "images_cell_moment_muB": [2.0, 2.0, 0.0, 0.0, 0.0, 0.0, 0.0, 2.0, 2.0]}, {"minimum_eV": 1.33, "height_A": -3.03, "nearest_neighbours_A": {"S": [2.59, 2.59, 2.6]}}, {"hop": "not climbed, as it looked far lower than the highest"}, {"minimum_eV": 1.21, "height_A": -3.1, "nearest_neighbours_A": {"S": [2.6, 2.61], "Hf": [3.04]}}], "crosses_this_far_from_the_axis_A": 0.9, "higher_paths_tops_eV": [3.87]}, "structures": {"about": "Cartesian positions in Å, from r²SCAN+rVV10, of the guest and of 24 of the sheet's atoms about its way.", "cell": [[14.533, 0.0, 0.0], [-7.267, 12.586, 0.0], [0.0, 0.0, 17.0]], "empty": ["Hf -2.09 1.21 -0.27", "S -1.76 -1.01 -1.39", "Hf -3.67 4.26 0.06", "S -1.82 3.06 1.38", "S -3.79 2.19 -1.58", "Hf 0.00 -2.41 -0.27", "S 1.74 -3.10 1.38", "S 0.00 -4.37 -1.58", "Hf 2.09 1.21 -0.27", "S 3.56 0.04 1.38", "S 1.76 -1.01 -1.39", "Hf 0.00 4.20 0.01", "S 1.82 3.06 1.38", "S 0.00 2.03 -1.39", "S -1.83 5.25 -1.41", "Hf 3.64 -2.10 0.01", "S 3.79 2.19 -1.58", "S 1.83 5.25 -1.41", "Hf -5.52 1.04 0.06", "S -3.56 0.04 1.38", "S -5.46 -1.04 -1.41", "Hf -3.64 -2.10 0.01", "S -1.74 -3.10 1.38", "S -3.63 -4.21 -1.41"], "landing_from_above": ["Sn 0.00 1.17 2.31", "Hf -1.91 1.11 -0.38", "S -1.78 -1.08 -1.52", "Hf -3.67 4.22 0.05", "S -1.73 3.02 1.37", "S -3.76 2.19 -1.52", "Hf 0.00 -2.30 -0.21", "S 1.75 -3.05 1.42", "S 0.00 -4.34 -1.45", "Hf 1.91 1.11 -0.38", "S 3.46 0.05 1.34", "S 1.78 -1.08 -1.52", "Hf 0.00 4.25 -0.13", "S 1.73 3.02 1.37", "S 0.00 2.16 -1.63", "S -1.87 5.27 -1.44", "Hf 3.65 -2.10 -0.01", "S 3.76 2.19 -1.52", "S 1.87 5.27 -1.44", "Hf -5.47 1.05 0.09", "S -3.46 0.05 1.34", "S -5.45 -1.02 -1.41", "Hf -3.65 -2.10 -0.01", "S -1.75 -3.05 1.42", "S -3.60 -4.23 -1.38"], "landing_from_below": ["Sn -1.43 0.82 -3.23", "Hf -2.13 1.23 -0.31", "S -1.73 -1.07 -1.47", "Hf -3.67 4.24 0.08", "S -1.81 3.05 1.36", "S -3.89 2.25 -1.57", "Hf 0.05 -2.44 -0.21", "S 1.78 -3.11 1.40", "S 0.01 -4.37 -1.55", "Hf 2.14 1.17 -0.21", "S 3.58 0.02 1.40", "S 1.76 -1.02 -1.38", "Hf -0.03 4.24 0.00", "S 1.76 3.04 1.36", "S 0.06 2.03 -1.47", "S -1.84 5.24 -1.45", "Hf 3.68 -2.12 0.00", "S 3.79 2.18 -1.55", "S 1.83 5.25 -1.42", "Hf -5.51 1.06 0.08", "S -3.55 0.05 1.36", "S -5.46 -1.02 -1.45", "Hf -3.68 -2.10 0.00", "S -1.75 -3.05 1.36", "S -3.63 -4.21 -1.42"], "top_of_the_path": ["Sn -0.82 0.48 -1.40", "Hf -2.28 1.32 0.73", "S -2.01 -1.67 -2.01", "Hf -3.69 4.35 0.25", "S -1.74 3.40 1.70", "S -3.70 2.14 -1.02", "Hf 0.03 -2.25 -0.58", "S 1.68 -2.99 1.23", "S 0.04 -4.45 -1.63", "Hf 1.97 1.10 -0.58", "S 3.42 0.04 1.23", "S 2.08 -1.20 -1.78", "Hf 0.11 4.23 -0.14", "S 1.77 2.95 1.22", "S 0.44 2.58 -2.01", "S -1.92 5.22 -1.33", "Hf 3.65 -2.11 -0.11", "S 3.87 2.20 -1.63", "S 1.92 5.33 -1.47", "Hf -5.61 1.02 0.25", "S -3.82 -0.19 1.70", "S -5.48 -0.95 -1.33", "Hf -3.61 -2.21 -0.14", "S -1.67 -3.01 1.22", "S -3.65 -4.33 -1.46"]}, "run_times": ["relaxation with r²SCAN+rVV10 in our DFT code (3 atoms): 8 s on 8 vCPUs (AMD EPYC).", "starting structures, relaxed by the learned potential PET-MAD-S 1.6 (47 atoms): 39 s on 4 vCPUs (AMD EPYC).", "r²SCAN+rVV10 relaxations in our DFT code, with searches for lower electronic states, 23 runs (47 to 48 atoms): 51 to 851 s each on 16 vCPUs (AMD EPYC, Intel Xeon).", "a search for resting places and paths, by the learned potential PET-MAD-S 1.6 (48 atoms): 350 s on 8 vCPUs (Intel Xeon).", "r²SCAN+rVV10 climbing elastic band in our DFT code, with a search for lower electronic states at its top, 3 runs (48 atoms): 1,127 to 2,847 s each on 16 vCPUs (AMD EPYC, Intel Xeon).", "single points in our DFT code, with searches for lower electronic states, by r²SCAN+rVV10, rev-vdW-DF2, RPBE, 6 runs (1 to 48 atoms): 109 to 728 s each on 16 vCPUs (AMD EPYC, AMD EPYC 9755, Intel Xeon).", "HSE06+rVV10 single point in our DFT code, started from r²SCAN+rVV10's, with searches for lower electronic states, 3 runs (48 atoms): 26 to 50 s each on one H100.", "single points in our DFT code, with searches for lower electronic states, by r²SCAN+rVV10 (47 atoms): 167 s on 16 vCPUs (Intel Xeon).", "HSE06+rVV10 single point in our DFT code, started from r²SCAN+rVV10's, with searches for lower electronic states, 2 runs (1 to 47 atoms): 22 to 26 s each on one H200.", "r²SCAN+rVV10 relaxation of the solid metal in our DFT code (2 atoms): 19 s on 8 vCPUs (AMD EPYC)."]}